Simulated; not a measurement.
{"formula": "RbCu3Se2", "space_group": "P-3m1", "property": "phonon spectrum", "method": {"name": "harmonic phonons by finite displacements in r²SCAN+rVV10", "program": "The DFT code for the forces and phonopy 4.13 for the interpolation, with our own scripts for the force constants and sums", "known_error": "In our tests of r²SCAN on insulators without moments, the highest optical frequency at Γ, without any longitudinal shift, was typically 1.3% from the measured one (91 crystals) and the entropy at 298 K 1.2% (62), with nine in ten within about 6 and 4%, but one soft polar mode was 30% too low."}, "notes": ["The force constants are from frozen waves at 4 distinct wavevectors, on a superlattice that is at least 10 Å across.", "The LO–TO splitting is from Born charges and ε∞ found by perturbation theory with r²SCAN.", "The optical frequencies at Γ are without the shift of the longitudinal modes.", "The sums over the modes are given whether or not the crystal survives to each temperature, and leave out anharmonicity and thermal expansion.", "An instability between the calculated wavevectors could be missed, as could a weak one to a uniform strain.", "The Debye temperature is that of a Debye spectrum with the same mean frequency, and can lie far from the usual one, which rests on the sound waves.", "The dispersion's lines are in the reciprocal axes of the conventional cell, and run from Γ up to the wave that doubles the primitive cell. A point with * is interpolated, which is least sure for the lowest branches, and can make a real mode imaginary. At ζ = 0 the longitudinal modes have their shift for that direction.", "The remaining notes are on the crystal's structure and ground state.", "r²SCAN+rVV10 puts Cu's and Ag's filled d levels too high, so such a compound's gap is typically 0.6 to 1.1 eV too narrow, and can close."], "caution": "The crystal's structure or ground state is in some doubt; see the notes after the results.", "structure": {"cell": {"a": 5.224, "c": 6.627}, "sites": [["Rb", "1a", 0, 0, 0], ["Cu", "3f", 0.5, 0, 0.5], ["Se", "2d", "1/3", "2/3", 0.2403]], "relaxed_in": "r²SCAN+rVV10", "starting_structure": "a calculated one, made by putting other elements into a structure from the Materials Project or the Crystallography Open Database and relaxing it with the learned potential PET-OMat"}, "values": {"has_imaginary_modes": false, "highest_frequency_cm-1": 346, "optical_frequencies_at_gamma_cm-1": [61, 65, 65, 73, 94, 94, 118, 118, 141, 143, 143, 228, 272, 272, 341], "highest_longitudinal_frequency_at_gamma_cm-1": 345, "frequencies_at_zone_boundary_cm-1": {"L": [22, 27, 58, 65, 69, 87, 88, 90, 91, 102, 105, 128, 148, 176, 193, 271, 304, 326], "M": [36, 45, 51, 70, 72, 75, 88, 91, 91, 97, 106, 127, 153, 174, 194, 271, 305, 326], "A": [38, 38, 38, 61, 71, 71, 77, 78, 78, 117, 117, 142, 147, 147, 228, 272, 272, 346]}, "dispersion_cm-1": {"(ζ, 0, 0)": {"ζ = 0": [0, 0, 0, 61, 65, 65, 73, 94, 99, 118, 120, 141, 143, 143, 228, 272, 278, 341], "ζ = 1/8*": [16, 17, 30, 63, 66, 68, 70, 93, 96, 116, 118, 137, 145, 150, 223, 272, 281, 340], "ζ = 1/4*": [31, 31, 53, 64, 65, 72, 75, 87, 89, 111, 114, 133, 149, 159, 213, 272, 290, 336], "ζ = 3/8*": [40, 41, 47, 68, 73, 80, 82, 82, 88, 104, 109, 129, 152, 168, 201, 271, 300, 330], "ζ = 1/2": [36, 45, 51, 70, 72, 75, 88, 91, 91, 97, 106, 127, 153, 174, 194, 271, 305, 326]}, "(ζ, ζ, 0)": {"ζ = 0": [0, 0, 0, 61, 65, 65, 73, 94, 99, 118, 120, 141, 143, 143, 228, 272, 278, 341], "ζ = 1/6*": [18, 46, 55, 62, 71, 71, 79, 83, 90, 108, 114, 132, 150, 162, 209, 272, 294, 334], "ζ = 1/4*": [25, 37, 49, 71, 72, 80, 88, 90, 92, 96, 113, 126, 152, 172, 194, 271, 306, 325], "ζ = 1/3*": [32, 33, 33, 78, 78, 81, 87, 92, 92, 97, 119, 119, 152, 182, 182, 271, 316, 316], "ζ = 1/2": [36, 45, 51, 70, 72, 75, 88, 91, 91, 97, 106, 127, 153, 174, 194, 271, 305, 326]}, "(0, 0, ζ)": {"ζ = 0": [0, 0, 0, 61, 65, 65, 86, 94, 94, 118, 118, 143, 143, 143, 228, 272, 272, 345], "ζ = 1/8*": [13, 13, 13, 61, 66, 66, 85, 93, 93, 118, 118, 143, 144, 144, 228, 272, 272, 345], "ζ = 1/4*": [25, 25, 26, 61, 66, 66, 82, 88, 88, 117, 117, 143, 145, 145, 228, 272, 272, 345], "ζ = 3/8*": [35, 35, 35, 61, 68, 68, 79, 82, 82, 117, 117, 142, 147, 147, 228, 272, 272, 346], "ζ = 1/2": [38, 38, 38, 61, 71, 71, 77, 78, 78, 117, 117, 142, 147, 147, 228, 272, 272, 346]}}, "density_of_states": {"bin_width_cm-1": 20, "percent_of_modes": [1, 9, 7, 18, 18, 9, 5, 7, 4, 3, 2, 1, 0, 6, 3, 3, 5, 1]}, "mean_frequency_cm-1": 131, "mean_frequency_by_element_cm-1": {"Rb": 74, "Cu": 136, "Se": 150}, "debye_temperature_of_the_mean_frequency_K": 250, "widest_gap_cm-1": 43, "branch_groups": [{"branches": 15, "range_cm-1": [0, 228], "kinetic_energy_percent": {"Cu": 46, "Se": 34, "Rb": 20}}, {"branches": 3, "range_cm-1": [271, 346], "kinetic_energy_percent": {"Cu": 70, "Se": 30}}], "zero_point_energy_meV_per_atom": 24.3, "vibrational_free_energy_meV_per_atom": {"50 K": 23, "100 K": 15, "200 K": -12, "298 K": -51, "600 K": -214, "1000 K": -491}, "vibrational_entropy_J_per_K_mol_atoms": {"50 K": 8.4, "100 K": 19.0, "200 K": 33.4, "298 K": 42.7, "600 K": 59.7, "1000 K": 72.4}, "isochoric_heat_capacity_J_per_K_mol_atoms": {"50 K": 11.9, "100 K": 18.5, "200 K": 22.7, "298 K": 23.8, "600 K": 24.7, "1000 K": 24.8}, "isochoric_specific_heat_at_298_K_J_per_g_K": 0.329, "mean_on_site_force_constant_N_per_m": {"Rb": 31, "Cu": 103, "Se": 140}, "rms_displacement_along_one_axis_at_298_K_Å": {"Rb": 0.174, "Cu": 0.162, "Se": 0.157}, "rms_displacement_along_one_axis_at_0_K_Å": {"Rb": 0.057, "Cu": 0.056, "Se": 0.049}, "rms_displacement_by_axis_at_298_K_Å": {"Rb": {"c": 0.191, "perpendicular to c": 0.165}, "Cu": {"c": 0.18, "perpendicular to c": 0.152}, "Se": {"c": 0.152, "perpendicular to c": 0.159}}}, "ground_state": {"method": "r²SCAN+rVV10", "program": "dft", "energy_above_hull_meV_per_atom": 76, "magnetic_order": "none"}, "notes_on_the_results": {"notes": ["The zone's boundary is listed only where a wave doubles the cell. The softest mode there has 42% of its kinetic energy on Se, 34% on Cu and 24% on Rb, and moves the atoms mostly perpendicular to c.", "The remaining notes are on the crystal's structure and ground state.", "Another structure of this formula, one built by analogy in space group C2/m, lies 46 meV per atom below the crystal."]}, "run_times": {"this_property": ["r²SCAN+rVV10 single point, 9 runs (6 atoms, 144 k-points): 17 to 43 s each on 4 vCPUs (Intel Xeon), summing to 5.3 min.", "r²SCAN+rVV10 single point, 16 runs (12 atoms, 72 k-points): 7 to 24 s each on 16 vCPUs, summing to 4.5 min.", "r²SCAN DFPT permittivity and Born charges with their ground state (6 atoms, 100 k-points, 245-point k-mesh for the density and further k-points of its own for the field's response): 71 s on 4 vCPUs (Intel Xeon).", "phonopy, phonon spectrum and thermal properties from given force constants (6 atoms): 3 s on 4 vCPUs (AMD EPYC).", "phonopy, phonon density of states from given force constants (6 atoms): 2 s on 4 vCPUs (AMD EPYC).", "phonopy, phonon dispersion from given force constants (6 atoms): 2 s on 4 vCPUs (AMD EPYC).", "Together these used 98 vCPU-minutes."]}}